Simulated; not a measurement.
{"formula": "AlN", "crystal": "AlN", "space_group": "P6_3mc", "property": "how much a point defect lowers the lattice thermal conductivity", "of": {"defect": "Pt on Al's site", "site": "2b (0.3333, 0.6667, 0.0017)", "charge": -3, "unpaired_electrons": 0, "guest's_distance_from_that_site_in_r²SCAN_Å": 0.57, "masses_amu": {"Pt": 195.1, "Al": 27.0}, "1e20_per_cm3_as_percent_of_the_atoms": 0.1}, "series": ["Defects on Al's site in AlN, at a charge of −3, as scatterers of heat", "Pt on Al's site in AlN, at each charge, as a scatterer of heat", "Pt on Al's site in different crystals, at a charge of −3, as a scatterer of heat"], "method": {"programs": "VASP 6.6.1 for the forces, phono3py 4.13 for three-phonon scattering and the Boltzmann equation, FourPhonon 1.3 for four-phonon scattering, and our own scripts for the sum over the three lowest branches, isotope scattering (by Tamura's formula), relaxations, force constants and T-matrix", "steps": ["The defect's spin and starting structure were taken from a separate search of ours in VASP, among several structures. By that search's energies in r²SCAN, set against HSE06's band edges, this is its stable charge for Fermi levels from 4.35 to 5.6 eV above the valence-band top, in a gap of 5.6 eV.", "It was relaxed in r²SCAN in supercells of 72 and 192 sites, and from r²SCAN's structure in HSE06 and in PBEsol in 72, each at that method's own lattice constants, in a uniform background charge. Since one k-point can distort a defect in the small supercell, r²SCAN relaxed it there with 3 symmetric ones, and the force that one alone then leaves was taken out of the other two methods' relaxations. Its distances and stretching constants are given for the large supercell in r²SCAN, and for the small one in the other two.", "In each of those, force constants were calculated for the guest and its first neighbours, and for any far-moved or spin-bearing atoms and their neighbours, by moves of ±0.02 Å, with symmetry used for equivalent atoms. In r²SCAN's small supercell that was done for the nearest 18 atoms, out to about the second neighbours, and every method takes the outer ones' part from there. HSE06 and PBEsol take the change from the small supercell to the large one from r²SCAN. Further out, to about 9 Å, the change in the force constants comes from the defect's strain and the pure crystal's third-order constants.", "Each phonon's rate of scattering is the T-matrix's, which holds to all orders for one defect in an endless crystal (after Mingo and others, 2010). It's averaged over the defect's orientations, multiplied by the concentration, and added to the phonon's other rates. A rate that is given for a frequency is a weighted mean over the phonons within about 12% of it, each scaled to it as the fourth power (or within about 20% and as the square, for the pure crystal's). So near a sharp resonance it can be far from the rate at that very frequency. Mass and bonds interfere, so their separate parts don't add up to the whole. A resonance here is a frequency at which one scattering channel's phase shift rises through an odd multiple of π/2, where that channel scatters as strongly as it can. It may be sharp or very broad, and is counted only if the shift goes on by at least 0.1π before it falls back. The shifts are found with the crystal's spectrum smoothed over about 0.2% of its highest frequency, so a resonance that needs a sharper feature of that spectrum, such as a flat band's edge, isn't counted. In 200 tests on coarser grids of frequencies and wavevectors, 96% gave the same result within 3%. In the others the lowest resonance moved by up to 60%, or was found on only one grid.", "The pure crystal was relaxed in each method, at 0 K and with no thermal expansion. HSE06's was relaxed in r²SCAN with the hybrid's change in the forces and stress added, as found in a supercell of 72 atoms.", "Its harmonic force constants come from moving each atom by ±0.02 Å, in r²SCAN in a supercell of 192 atoms. HSE06's and PBEsol's are those, plus the method's own difference from r²SCAN in 72 atoms. Each supercell has one k-point, away from Γ, and a cutoff of 420 eV. The dipoles' long-range part has VASP's Born charges in PBEsol, and the electronic permittivity in r²SCAN from our DFT code. It's multiplied by 1.01 in HSE06 and 0.92 in PBEsol, as fitted to their distant force constants.", "Its third- and fourth-order constants were fitted to the forces in small, randomly shaken supercells, in r²SCAN and in PBEsol. HSE06 has no fit of its own. It takes r²SCAN's, with the third order multiplied by 0.99, the ratio of the two methods' cubic forces in one shaken supercell.", "The conductivity is the lattice's alone, with three-phonon, four-phonon and natural isotope scattering, and is a mean over directions unless one is named. Relaxation times were summed over a mesh of 10,625 wavevectors, except in the three lowest branches, which our own script summed over 6,000 distinct ones that crowd towards Γ. There the three- and four-phonon rates are interpolated, with the three-phonon ones near Γ calculated on meshes two and four times as fine. For longer waves than were calculated, both are taken to fall as the square of the frequency. What the full solution of the Boltzmann equation adds to the relaxation times' result was taken from a mesh of 2,025 wavevectors, and the tunnelling between branches was added."], "known_error": "This method missed our pass mark against measurements at 300 K. For 11 impurities that give few free carriers, r²SCAN's added thermal resistivity is typically off by a factor of 1.6, either way, where the mark was 1.5. The worst three are off by 2.5 to 3, and the conductivity itself typically by 22%. Of 21 pairs of their samples that differ clearly, 15 are in the right order. A twelfth impurity gave no result. It's much worse for dopants that give free carriers. For five in Si, 3C-SiC and GaN, the measured added resistivity is typically four times r²SCAN's, and can be far more, probably because the carriers' own scattering is left out. So these values aren't those of a crystal with that many free carriers. The change in the force constants is cut off beyond the nearest atoms, in every method alike. Against r²SCAN's own forces for a frozen sound wave, on ten dopants, that put the bonds' part of the scattering off by about 10% in the middle of the acoustic band, and by a typical factor of 1.5 (2.7 at worst) at the lowest frequencies tested, either way. Against published calculations of 12 defects, r²SCAN's added resistivity is within 40% for nine. For three shallow dopants it's about two to four times smaller than theirs, which we haven't explained."}, "results": {"r²SCAN": {"mean_conductivity_at_300_K_without_free_carriers_W_per_m_K": {"pure": 339, "1e17 per cm³": 334, "1e18 per cm³": 306, "1e19 per cm³": 213, "1e20 per cm³": 76.7, "1e21 per cm³": 18.3}, "defects_per_cm3_that_lower_it_by": {"a tenth": 1e+18, "half": 2e+19}, "with_1e20_defects_per_cm3": {"fall_at_300_K_percent": 77, "added_thermal_resistivity_at_300_K_m_K_per_kW": 10, "conductivity_at_300_K_with_part_of_the_scattering_W_per_m_K": {"the change of mass alone": 117, "the change of the bonds alone": 121}, "other_conductivities_W_per_m_K": {"across c, at 300 K": {"pure": 347, "with_defects": 75.6}, "along c, at 300 K": {"pure": 324, "with_defects": 78.8}, "at 200 K": {"pure": 724, "with_defects": 90.0}, "at 400 K": {"pure": 219, "with_defects": 67.2}, "at 600 K": {"pure": 129, "with_defects": 53.8}, "with boundaries that limit free paths to 20 nm, at 300 K": {"pure": 36.8, "with_defects": 23.7}, "with boundaries that limit free paths to 100 nm, at 300 K": {"pure": 103, "with_defects": 41.9}, "with boundaries that limit free paths to 1000 nm, at 300 K": {"pure": 227, "with_defects": 56.1}}, "below_which_half_of_the_heat_is_carried_by_relaxation_times_at_300_K": {"frequency_THz": {"pure": 5.4}, "free_path_nm": {"pure": 280}}, "mean_scattering_rates_of_phonons_at_300_K_per_ns": {"2 THz": {"by_the_defects": 500, "by_their_mass_alone": 8.6, "by_their_bonds_alone": 1.1, "in_the_pure_crystal": 3.2}, "3 THz": {"by_the_defects": 330, "by_their_mass_alone": 170, "by_their_bonds_alone": 7.2, "in_the_pure_crystal": 7.0}, "4 THz": {"by_the_defects": 63, "by_their_mass_alone": 520, "by_their_bonds_alone": 65, "in_the_pure_crystal": 13}, "6 THz": {"by_the_defects": 190, "by_their_mass_alone": 85, "by_their_bonds_alone": 190, "in_the_pure_crystal": 32}, "8 THz": {"by_the_defects": 210, "by_their_mass_alone": 56, "by_their_bonds_alone": 210, "in_the_pure_crystal": 63}, "12 THz": {"by_the_defects": 190, "by_their_mass_alone": 76, "by_their_bonds_alone": 200, "in_the_pure_crystal": 150}}}, "lowest_resonance": {"frequency_THz": 1.9}, "the_guest's_neighbours": [{"to": "1 N"}, {"to": "1 N", "distance_Å": 2.16, "stretching_constant_eV_per_Å2": 7.6}, {"to": "1 Al", "distance_Å": 2.44, "stretching_constant_eV_per_Å2": 5.4}, {"to": "2 N", "distance_Å": 2.5}], "Al's_neighbours_in_the_pure_crystal": [{"to": "3 N", "distance_Å": 1.89, "stretching_constant_eV_per_Å2": 9.0}, {"to": "1 N", "distance_Å": 1.9, "stretching_constant_eV_per_Å2": 8.2}], "principal_stiffnesses_against_moving_that_atom_alone_eV_per_Å2": {"Pt": [4.7, 11.3, 18.7], "Al in the pure crystal": [20.8, 23.0, 23.0]}}, "HSE06": {"mean_conductivity_at_300_K_without_free_carriers_W_per_m_K": {"pure": 334, "1e17 per cm³": 329, "1e18 per cm³": 303, "1e19 per cm³": 214, "1e20 per cm³": 77.6, "1e21 per cm³": 18.4}, "defects_per_cm3_that_lower_it_by": {"a tenth": 1.1e+18, "half": 2.1e+19}, "with_1e20_defects_per_cm3": {"fall_at_300_K_percent": 77, "added_thermal_resistivity_at_300_K_m_K_per_kW": 9.9, "conductivity_at_300_K_with_part_of_the_scattering_W_per_m_K": {"the change of mass alone": 116, "the change of the bonds alone": 122}, "other_conductivities_W_per_m_K": {"across c, at 300 K": {"pure": 342, "with_defects": 76.5}, "along c, at 300 K": {"pure": 320, "with_defects": 79.8}, "at 200 K": {"pure": 712, "with_defects": 90.8}, "at 400 K": {"pure": 216, "with_defects": 68.0}, "at 600 K": {"pure": 127, "with_defects": 54.3}, "with boundaries that limit free paths to 20 nm, at 300 K": {"pure": 36.8, "with_defects": 23.8}, "with boundaries that limit free paths to 100 nm, at 300 K": {"pure": 102, "with_defects": 42.3}, "with boundaries that limit free paths to 1000 nm, at 300 K": {"pure": 224, "with_defects": 57.1}}, "below_which_half_of_the_heat_is_carried_by_relaxation_times_at_300_K": {"frequency_THz": {"pure": 5.3}, "free_path_nm": {"pure": 280}}, "mean_scattering_rates_of_phonons_at_300_K_per_ns": {"2 THz": {"by_the_defects": 490, "by_their_mass_alone": 9.0, "by_their_bonds_alone": 1.1, "in_the_pure_crystal": 3.3}, "3 THz": {"by_the_defects": 290, "by_their_mass_alone": 190, "by_their_bonds_alone": 7.1, "in_the_pure_crystal": 7.1}, "4 THz": {"by_the_defects": 56, "by_their_mass_alone": 490, "by_their_bonds_alone": 59, "in_the_pure_crystal": 14}, "6 THz": {"by_the_defects": 190, "by_their_mass_alone": 83, "by_their_bonds_alone": 190, "in_the_pure_crystal": 32}, "8 THz": {"by_the_defects": 210, "by_their_mass_alone": 57, "by_their_bonds_alone": 210, "in_the_pure_crystal": 65}, "12 THz": {"by_the_defects": 190, "by_their_mass_alone": 76, "by_their_bonds_alone": 190, "in_the_pure_crystal": 150}}}, "lowest_resonance": {"frequency_THz": 1.9}, "the_guest's_neighbours": [{"to": "1 N"}, {"to": "1 N", "distance_Å": 2.14, "stretching_constant_eV_per_Å2": 8.2}, {"to": "1 Al", "distance_Å": 2.46, "stretching_constant_eV_per_Å2": 4.8}, {"to": "2 N"}], "Al's_neighbours_in_the_pure_crystal": [{"to": "3 N", "distance_Å": 1.89, "stretching_constant_eV_per_Å2": 8.8}, {"to": "1 N", "distance_Å": 1.9, "stretching_constant_eV_per_Å2": 7.9}], "principal_stiffnesses_against_moving_that_atom_alone_eV_per_Å2": {"Pt": [4.5, 10.4, 18.3], "Al in the pure crystal": [20.6, 22.8, 22.8]}}, "PBEsol": {"mean_conductivity_at_300_K_without_free_carriers_W_per_m_K": {"pure": 308, "1e17 per cm³": 304, "1e18 per cm³": 281, "1e19 per cm³": 197, "1e20 per cm³": 70.5, "1e21 per cm³": 16.8}, "defects_per_cm3_that_lower_it_by": {"a tenth": 1.2e+18, "half": 2.1e+19}, "with_1e20_defects_per_cm3": {"fall_at_300_K_percent": 77, "added_thermal_resistivity_at_300_K_m_K_per_kW": 11, "conductivity_at_300_K_with_part_of_the_scattering_W_per_m_K": {"the change of mass alone": 108, "the change of the bonds alone": 107}, "other_conductivities_W_per_m_K": {"across c, at 300 K": {"pure": 314, "with_defects": 69.1}, "along c, at 300 K": {"pure": 297, "with_defects": 73.5}, "at 200 K": {"pure": 644, "with_defects": 81.6}, "at 400 K": {"pure": 201, "with_defects": 62.0}, "at 600 K": {"pure": 118, "with_defects": 49.6}, "with boundaries that limit free paths to 20 nm, at 300 K": {"pure": 35.5, "with_defects": 22.8}, "with boundaries that limit free paths to 100 nm, at 300 K": {"pure": 97.6, "with_defects": 39.8}, "with boundaries that limit free paths to 1000 nm, at 300 K": {"pure": 211, "with_defects": 53.0}}, "below_which_half_of_the_heat_is_carried_by_relaxation_times_at_300_K": {"frequency_THz": {"pure": 5.2}, "free_path_nm": {"pure": 260}}, "mean_scattering_rates_of_phonons_at_300_K_per_ns": {"2 THz": {"by_the_defects": 410, "by_their_mass_alone": 11, "by_their_bonds_alone": 1.5, "in_the_pure_crystal": 3.7}, "3 THz": {"by_the_defects": 230, "by_their_mass_alone": 270, "by_their_bonds_alone": 10, "in_the_pure_crystal": 7.8}, "4 THz": {"by_the_defects": 56, "by_their_mass_alone": 380, "by_their_bonds_alone": 150, "in_the_pure_crystal": 15}, "6 THz": {"by_the_defects": 240, "by_their_mass_alone": 70, "by_their_bonds_alone": 240, "in_the_pure_crystal": 36}, "8 THz": {"by_the_defects": 220, "by_their_mass_alone": 65, "by_their_bonds_alone": 220, "in_the_pure_crystal": 70}, "12 THz": {"by_the_defects": 170, "by_their_mass_alone": 73, "by_their_bonds_alone": 180, "in_the_pure_crystal": 180}}}, "the_guest's_neighbours": [{"to": "1 N"}, {"to": "1 N", "distance_Å": 2.14, "stretching_constant_eV_per_Å2": 7.8}, {"to": "2 N"}, {"to": "1 Al", "stretching_constant_eV_per_Å2": 4.6}], "Al's_neighbours_in_the_pure_crystal": [{"to": "3 N", "distance_Å": 1.89, "stretching_constant_eV_per_Å2": 8.8}, {"to": "1 N", "distance_Å": 1.9, "stretching_constant_eV_per_Å2": 7.9}], "principal_stiffnesses_against_moving_that_atom_alone_eV_per_Å2": {"Pt": [4.1, 9.5, 17.4], "Al in the pure crystal": [19.6, 21.8, 21.8]}}}, "structure": {"host": {"cell_in_Å": {"r²SCAN": {"a": 3.105, "c": 4.976}, "HSE06": {"a": 3.104, "c": 4.975}, "PBEsol": {"a": 3.113, "c": 4.982}}, "sites_in_r²SCAN": [["Al", "2b", 0.3333, 0.6667, 0.0017], ["N", "2b", 0.3333, 0.6667, 0.3833]], "starting_structure": "a measured one from the Crystallography Open Database"}, "the_guest's_place_in_r²SCAN_as_fractions_of_the_cell": [0.177, 0.589, 0.079], "nearby_atoms_in_r²SCAN_in_Å_from_the_guest_with_x_along_a_and_y_in_the_plane_of_a_and_b": [["Pt", 0.0, 0.0, 0.0], ["N", -1.47, -0.85, -1.24], ["N", 0.45, 0.26, 2.09], ["Al", -1.17, -0.68, 2.03], ["N", 2.12, -0.79, -1.07], ["N", 0.38, 2.23, -1.07], ["Al", -2.65, 0.22, -0.35], ["Al", -1.13, -2.41, -0.35], ["Al", 0.37, 2.05, 2.13], ["Al", 1.96, -0.71, 2.13], ["Al", -1.16, 2.85, -0.38], ["Al", 1.89, -2.43, -0.38], ["N", -2.81, 0.21, 1.57], ["N", -1.22, -2.55, 1.57], ["Al", -1.19, -0.69, -2.99]]}, "notes": {"on all the methods": ["These values are for this defect alone, spread at random, with no clusters or precipitates. The higher concentrations may be far more than the crystal can dissolve.", "A charged defect comes with free carriers or with other defects that balance its charge, and their own scattering is left out, as is any heat that carriers conduct. For a shallow dopant, the free carriers can scatter more than the dopant does.", "The charge's pull on the ions is included only within the supercell. In 16 tests in r²SCAN, carrying it on to 11 Å by Coulomb's law typically raised the added resistivity by about 10% (from −4 to +21%), so it's probably a little low here, unless other charges screen that pull. The rates at the lowest frequencies typically rose by half, and at most nearly threefold, while some others fell. In 56 more tests it moved the lowest resonance by over 10% in about a tenth, and at most by a factor of two.", "In r²SCAN the guest has moved 0.6 Å off the site of the Al that it replaces, so it isn't a plain substitution.", "Spin–orbit coupling is left out.", "In r²SCAN, the added resistivity at 1e20 per cm³ changes by 2.4% without the finest mesh of wavevectors, by relaxation times, and by 1.3% if the second neighbours' own force constants come from the strain alone.", "The pure crystal's own force constants and scattering rates were calculated once beforehand, in 203 core-hours, which the runs below leave out.", "VASP prints its BRMIX warning once in a charged cell's first, rough run, since that starts from neutral atoms' density. That one is harmless."]}, "run_times": ["r²SCAN relaxation in VASP, 2 runs (72 to 192 atoms): 925 to 1,466 s each on 32 vCPUs (AMD EPYC, Intel Xeon).", "r²SCAN relaxation in VASP (72 atoms): 70 s on 16 vCPUs (AMD EPYC).", "r²SCAN force constants in VASP (72 atoms): 2,391 s on 16 vCPUs (AMD EPYC).", "the change in the force constants, and the supercell's stability, 4 runs: 1 to 2 s each on 4 vCPUs (AMD EPYC, Intel Xeon).", "r²SCAN force constants in VASP, 5 runs (192 atoms): 889 to 2,772 s each on 32 vCPUs (AMD EPYC).", "the T-matrix, and the Boltzmann equation in phono3py, 3 runs: 184 to 211 s each on 16 vCPUs (AMD EPYC, Intel Xeon).", "the scattering's phase shifts, for any resonances, 3 runs: 65 to 106 s each on 16 vCPUs (AMD EPYC, Intel Xeon).", "HSE06 relaxation in VASP (72 atoms): 390 s on 16 vCPUs (Intel Xeon).", "HSE06 force constants in VASP, 2 runs (72 atoms): 1,280 to 2,079 s each on 16 vCPUs (AMD EPYC, Intel Xeon).", "PBEsol relaxation in VASP (72 atoms): 87 s on 16 vCPUs (Intel Xeon).", "PBEsol force constants in VASP (72 atoms): 600 s on 16 vCPUs (Intel Xeon)."]}